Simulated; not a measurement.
{"formula": "KAg2PS4", "space_group": "I-42m", "property": "relaxed structure and ground state", "method": {"name": "r²SCAN0", "program": "dft", "in_general": "The crystal is relaxed with density functional theory in a plane-wave PAW code, using r²SCAN0, a hybrid of r²SCAN with a quarter of exact exchange, with spin. DFT starts from a learned potential's guess (PET-MAD or PET-OMat) where that lies near the starting structure, and from the starting structure too where the guess goes far. A few collinear magnetic orders are tried wherever a moment survives, and the relaxation keeps the starting symmetry unless such an order lowers it. All this is at 0 K, for perfectly ordered crystals, without zero-point energy, spin–orbit coupling, a Hubbard U or long-range dispersion forces. Here r²SCAN relaxes each crystal first and searches its magnetic orders. r²SCAN0 then relaxes it again on a coarser k-mesh, and its energy is corrected to the usual mesh by the change that r²SCAN shows between the two. In HSE06, where we tested it, that leaves an error of about 2 meV per atom in an insulator, and up to 20 in a metal. Where both functionals give a crystal no moments and a gap of over 0.15 eV, and r²SCAN shows that the coarser mesh displaces its structure, that is corrected in the same way."}, "values": {"volume_Å3_per_atom": 22.71, "density_g_per_cm3": 3.79, "formation_energy_eV_per_atom": -0.668, "band_gap_eV": 3.3, "least_direct_gap_eV": 3.79, "magnetic_order": "none"}, "structure": {"cell": {"a": 6.638, "c": 8.245}, "sites": [["K", "2a", 0, 0, 0], ["Ag", "4d", 0, 0.5, 0.25], ["P", "2b", 0, 0, 0.5], ["S", "8i", 0.1801, 0.1801, 0.3615]], "relaxed_in": "r²SCAN0", "starting_structure": "a measured one from the Crystallography Open Database", "before_relaxation": {"space_group": "I-42m", "cell": {"a": 6.647, "c": 8.169}, "sites": [["K", "2a", 0, 0, 0], ["Ag", "4d", 0, 0.5, 0.25], ["P", "2b", 0, 0, 0.5], ["S", "8i", 0.1813, 0.1813, 0.3602]]}}, "measured": ["Measured at an unlisted temperature: a = 6.647 Å and c = 8.169 Å (Wu and Bensch, Journal of Solid State Chemistry, 2008; COD 1509658). The relaxed volume is 0.7% larger. In the measured cell, the relaxed fractional coordinates put every atom within 0.02 Å of its measured place."], "notes_on_the_results": {"notes": ["Relaxed KAg₂PS₄: space group I-42m, 8 atoms in the primitive cell, 22.71 Å³ per atom, 3.79 g/cm³", "Neighbours: K has 8 S (4 at 3.21 and 4 at 3.43 Å) [KS₈ triangular dodecahedron]. Ag has 4 S at 2.60 Å [AgS₄, with angles of 97 and 139°]. P has 4 S at 2.04 Å. S has 1 P at 2.04 Å, 2 Ag at 2.60 Å and 2 K at 3.21 and 3.43 Å. The shortest K–Ag distance is 3.91 Å.", "Formation energy: −0.668 eV per atom, from bcc K (space group Im-3m), fcc Ag (space group Fm-3m), black P (space group Cmce; measured enthalpies start from red P or else from white P, which lies higher) and orthorhombic S₈ (space group Fddd).", "Magnetism: no moments.", "r²SCAN had relaxed the crystal to 22.67 Å³ per atom.", "Band gap (r²SCAN0): 3.30 eV, indirect, from the zone-boundary point k = (0, 0, 1) to Γ. The least direct gap is 3.79 eV, at the zone-boundary point k = (0, 0, 1). On this structure r²SCAN's gap is 1.65 eV, and its least direct gap is 2.18 eV. Here k is in the reciprocal axes of the conventional cell."]}, "run_times": {"this_calculation": ["r²SCAN single point, 4 runs (8 atoms): from 7 s to 27 s (both of those: 192 k-points) on 4 vCPUs, summing to 74 s.", "r²SCAN relaxation (8 atoms, 75 k-points, 5 steps): 10 s on 4 vCPUs (Intel Xeon).", "r²SCAN0 relaxation (8 atoms, 3×3×3 k-mesh, 4 steps): 35 s on 16 vCPUs (Intel Xeon).", "r²SCAN single point with band energies, 2 runs (8 atoms, 75 k-points): 6 s (bands at 13 k-points) and 9 s (bands at 59 k-points) on 4 vCPUs (AMD EPYC).", "r²SCAN0 single point with band energies (8 atoms, 75 k-points, bands at 3 k-points): 31 s on 16 vCPUs (Intel Xeon).", "Together these used 24 vCPU-minutes."]}}